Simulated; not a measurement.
{"formula": "TlCoCrCl6", "space_group": "C2", "property": "relaxed structure and formation energy", "method": {"name": "r²SCAN+U+rVV10 (U = 2.3 eV on Co and 1 eV on Cr)", "program": "our DFT code", "known_error": "On oxides and halides with a U in our tests, it missed measured formation enthalpies by 0.03 eV per atom and volumes by 2% on average. Its competing phases and elements may have used any of our builds. Put on one zero, their energies agreed within 0.13 meV per atom in nine of ten, but about one magnetic run in fifty ended in another state."}, "notes": ["A learned potential took the relaxation's first steps, and DFT finished it. No distortion of lower symmetry was looked for, except any that an order of spins or orbitals brings, so the crystal may be unstable against one.", "The values with spin–orbit coupling rest on a further run, with no atom moved and the spins started along c. All the others leave it out. In our tests on six compounds, our DFT code and VASP differed by 0.01 eV per atom on average in the coupling's effect on the formation energy.", "The hull is built from a list of measured and predicted phases of these elements, in the same method. Most of those were relaxed by a learned potential and then loosely by DFT, which in a few left the potential's cell as it was.", "The energies of the metals with a U, and of O₂, F₂ and Cl₂, each have a shift that is fitted to measured formation enthalpies.", "A label such as Cl1 counts that element's sites, in the structure's order.", "The crystal's structure is within 0.1 Å of space group P312.", "The formation energy is relative to hcp Tl, Co's fitted energy, Cr's fitted energy and Cl₂'s fitted energy.", "Our list of phases has no other structure of this formula, so none was compared.", "In our tests on five chlorides and bromides, the gap in r²SCAN with a U was up to 1.5 eV too narrow.", "r²SCAN+U+rVV10 can choose the wrong magnetic order, or give one to a crystal that really has none.", "With a U, an order of the d orbitals can distort a crystal far more than it really does."], "caution": "Some of these results are doubtful; see the notes after them.", "values": {"formation_energy_eV_per_atom": -1.226, "energy_above_hull_meV_per_atom": 41, "band_gap_eV": 2.18, "gap_is_direct": false, "least_direct_gap_eV": 2.57, "density_g_per_cm3": 3.73, "volume_Å3_per_atom": 26.14, "magnetic_order": "ferrimagnetic", "kind_of_order_is_decided_in_this_method": true, "net_moment_μB_per_formula_unit": 0.0, "formation_energy_with_spin_orbit_eV_per_atom": -1.204, "band_gap_with_spin_orbit_eV": 2.13, "dimensions_of_bonding": 3, "is_polar": false, "nearest_neighbours_Å": {"Cr–Cl": 2.36, "Co–Cl": 2.43, "Tl–Cl": 3.14}, "neighbours": {"Tl": "6 Cl at 3.14 Å [TlCl₆ octahedron, angles 78 to 104°]", "Co": "6 Cl (2 at 2.43 and 4 at 2.44 Å) [CoCl₆ octahedron, angles 81 to 96°]", "Cr": "6 Cl at 2.36 Å [CrCl₆ octahedron, angles 85 to 96°]", "Cl1": "1 Cr at 2.36 Å, 1 Co at 2.44 Å (Cr–Cl–Co 97°) and 1 Tl at 3.14 Å", "Cl2": "1 Cr at 2.36 Å, 1 Co at 2.44 Å (Cr–Cl–Co 96°) and 1 Tl at 3.14 Å", "Cl3": "1 Cr at 2.36 Å, 1 Co at 2.43 Å (Cr–Cl–Co 97°) and 1 Tl at 3.14 Å"}, "shortest_distances_of_other_pairs_Å": {"Co–Cr": 3.58}, "lowest_mixture_of_other_formulas": [{"formula": "Tl3Cr2Cl9", "space_group": "P6_3/mmc", "share_of_atoms": 0.518, "formation_energy_eV_per_atom": -1.353, "structure_is_from": "Alexandria"}, {"formula": "CoCl2", "space_group": "R-3m", "share_of_atoms": 0.333, "formation_energy_eV_per_atom": -1.06, "structure_is_from": "the Materials Project"}, {"formula": "CrCl3", "space_group": "R-3", "share_of_atoms": 0.148, "formation_energy_eV_per_atom": -1.428, "structure_is_from": "the Materials Project"}], "energy_above_that_mixture_meV_per_atom": 41}, "structure": {"cell": {"a": 6.193, "b": 10.779, "c": 7.047, "beta": 90.08}, "sites": [["Tl", "2a", 0, 0, 0], ["Co", "2b", 0, 0.3332, 0.5], ["Cr", "2b", 0, 0.6662, 0.5], ["Cl", "4c", 0.1296, 0.5049, 0.6948], ["Cl", "4c", 0.1745, 0.8144, 0.6935], ["Cl", "4c", 0.1891, 0.1799, 0.6919]], "relaxed_in": "r²SCAN+U+rVV10 (U = 2.3 eV on Co and 1 eV on Cr)", "before_relaxation": {"source": "a calculated one from the Alexandria database", "space_group": "P312", "cell": {"a": 6.276, "c": 7.197}, "sites": [["Tl", "1a", 0, 0, 0], ["Co", "1d", "1/3", "2/3", 0.5], ["Cr", "1f", "2/3", "1/3", 0.5], ["Cl", "6l", 0.3765, 0.0092, 0.311]]}}, "notes_on_the_results": {"notes": ["The crystal's relaxation began in space group P312 with 9 atoms in the primitive cell, and didn't keep that symmetry.", "Through its 6 Cl, Tl shares corners with 6 Co and 6 Cr. Through its 6 Cl, Co shares edges with 3 Cr, and corners with 6 Tl. Through its 6 Cl, Cr shares edges with 3 Co, and corners with 6 Tl.", "Occupations of the d shells' natural orbitals, out of 1 for each spin, with U = 2.3 eV on Co and 1 eV on Cr: Co, majority 1.00 × 5 and minority 0.99 × 2, 0.14, 0.13, 0.04; Cr, majority 0.98 × 3, 0.38, 0.37 and minority 0.25 × 2, 0.08 × 3.", "The electrons with a U may settle in several states, and this is the lowest that a search found in this cell. The orbitals with a U have less symmetry than the starting structure, and the atoms were free to follow.", "The band gap runs from the top of the valence bands at a point near k = (0.31, 1, 0.18) in the spin of the positive moments to the bottom of the conduction bands at a point near k = (0.66, 0, −0.39) in the other. At their nearest, the two edges' k-points lie 0.19 Å⁻¹ apart. The least direct gap within one spin lies at a point near k = (0.2, 0.63, −0.17). Here k is in the reciprocal axes of the conventional cell."]}, "run_times": {"relaxation_and_ground_state": ["The learned potential PET-OMat, first guess at the structure, which DFT may not use (9 atoms): 7 s on 4 vCPUs (AMD EPYC).", "Our DFT code, r²SCAN+U+rVV10 single point, 3 runs (9 atoms, 4×4×4 k-mesh, spin-polarised): 97 s to 2.3 min each on 4 vCPUs (Intel Xeon), summing to 5.7 min.", "Our DFT code, r²SCAN+U+rVV10 search for the lowest filling of the orbitals, 3 runs (9 atoms, 12 k-points, spin-polarised, light settings): 54 s to 4.5 min each on 4 vCPUs (Intel Xeon), summing to 7.1 min.", "Our DFT code, r²SCAN+U+rVV10 single point, 18 runs: from 16 s (9 atoms, 36 k-points, light settings) to 81 s (9 atoms, 4×4×4 k-mesh, spin-polarised) on 4 vCPUs (Intel Xeon), summing to 12 min.", "Our DFT code, r²SCAN+U+rVV10 single point, 8 runs (18 atoms, spin-polarised, light settings): from 10 s (20 k-points) to 15 s (18 k-points) on 16 vCPUs (Intel Xeon), summing to 1.7 min.", "Our DFT code, r²SCAN+U+rVV10 relaxation, 7 runs (spin-polarised): from 18 s (9 atoms, 45 k-points, 2 steps) to 59 s (18 atoms, 80 k-points, 4 steps) on 16 vCPUs (Intel Xeon), summing to 4.0 min.", "Our DFT code, r²SCAN+U+rVV10 single point with band energies, 3 runs (9 atoms, 160 k-points, spin-polarised): from 19 s (bands at 50 k-points) to 33 s (bands at 91 k-points) on 16 vCPUs (Intel Xeon), summing to 78 s.", "Our DFT code, r²SCAN+U+rVV10 single point with band energies (9 atoms, 36 k-points, bands at 18 k-points, spin-polarised): 57 s on 4 vCPUs (Intel Xeon).", "Our DFT code, r²SCAN+U+rVV10+SOC single point with band energies (9 atoms, 36 k-points, bands at 18 k-points): 18 s on 16 vCPUs (Intel Xeon).", "Together these used 3.7 vCPU-hours."]}}